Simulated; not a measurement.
{"formula": "Ge4SiS6", "space_group": "Cc", "property": "Seebeck coefficient against doping and temperature", "of": {"carriers": "holes"}, "method": {"name": "Boltzmann equation at a constant relaxation time, on HSE06's bands with spin–orbit coupling, as our own script fitted them to its levels and r²SCAN's", "program": "The DFT code and BoltzTraP2 26.3.1", "known_error": "In our only tests with gaps over 1 eV in r²SCAN, on three oxides and TiCoSb, whose gaps reach 2.2 eV, it fell short of all 14 measured coefficients, typically by a third. Our checks add no k-points between the lines that a note describes, so a value can occasionally be off by several times what they show, above all where many bands cross near an edge, as in a supercell."}, "notes": ["Each mass is that of one parabolic band with as many holes and the same conductivity or Seebeck coefficient.", "The values without an axis are for grains of all orientations side by side. In so low a symmetry the axes are the conductivity's principal ones, which are found anew at each doping and temperature.", "While one sign of carrier conducts, the coefficient depends on how the relaxation time changes with energy, and not on its length. The second set of values has scattering in proportion to the density of states, which in doped crystals missed measurements by more, nearly always falling short, and sometimes had the wrong sign.", "The highest power factor is sought among the dopings of 10¹⁷ to 10²¹ per cm³ that give the coefficient the carriers' own sign, and leave the Fermi level within 0.5 eV of the gap.", "Doping only moves the Fermi level in the static crystal's bands, which is crude at 10²¹ per cm³. Phonon drag and polarons are left out, and whether the crystal can be so doped or so heated isn't calculated.", "The remaining notes are on the crystal's structure and ground state.", "The gap in r²SCAN+rVV10 is typically 20 to 30% too narrow, by our tests."], "structure": {"cell": {"a": 13.762, "b": 6.585, "c": 12.298, "beta": 110.94}, "sites": [["Ge", "4a", 0, 0.0534, 0], ["Ge", "4a", 0.0424, 0.3742, 0.2851], ["Ge", "4a", 0.2261, 0.2797, 0.7194], ["Ge", "4a", 0.3701, 0.0943, 0.0613], ["Si", "4a", 0.3175, 0.2331, 0.2897], ["S", "4a", 0.0644, 0.2469, 0.4642], ["S", "4a", 0.2306, 0.2474, 0.11], ["S", "4a", 0.2505, 0.0004, 0.8622], ["S", "4a", 0.3068, 0.4968, 0.3863], ["S", "4a", 0.3717, 0.2288, 0.6609], ["S", "4a", 0.4812, 0.2301, 0.3225]], "relaxed_in": "r²SCAN+rVV10", "starting_structure": "a calculated one from the Alexandria database"}, "values": {"net_doping_per_cm3": [1e+18, 1e+19, 1e+20, 1e+21], "seebeck_coefficient_microvolt_per_K": {"300 K": [574, 378, 196, 53], "600 K": [670, 472, 277, 100], "900 K": [720, 522, 325, 139]}, "seebeck_coefficient_with_scattering_by_density_of_states_microvolt_per_K": {"300 K": [484, 288, 115, 17], "600 K": [597, 399, 207, 52], "900 K": [659, 461, 265, 90]}, "seebeck_coefficient_by_axis_microvolt_per_K": {"best conducting": {"300 K": [574, 377, 195, 49], "600 K": [666, 468, 272, 90], "900 K": [710, 512, 315, 125]}, "second": {"300 K": [562, 365, 180, 81], "600 K": [652, 454, 303, 116], "900 K": [736, 538, 340, 144]}, "third": {"300 K": [595, 400, 220, 19], "600 K": [697, 499, 259, 94], "900 K": [717, 519, 323, 153]}}, "conductivity_over_relaxation_time_1e18_per_ohm_m_s": {"300 K": [0.019, 0.18, 1.7, 10], "600 K": [0.012, 0.12, 1.2, 8.3], "900 K": [0.0089, 0.089, 0.86, 6.8]}, "conductivity_over_relaxation_time_by_axis_1e18_per_ohm_m_s": {"best conducting": {"300 K": [0.024, 0.24, 2.2, 13], "600 K": [0.016, 0.16, 1.5, 10], "900 K": [0.011, 0.11, 1.1, 8.2]}, "second": {"300 K": [0.019, 0.18, 1.6, 10], "600 K": [0.011, 0.1, 1.0, 8.6], "900 K": [0.0083, 0.083, 0.82, 7.0]}, "third": {"300 K": [0.013, 0.13, 1.2, 7.1], "600 K": [0.01, 0.1, 0.98, 5.9], "900 K": [0.0073, 0.072, 0.7, 5.3]}}, "undoped_seebeck_coefficient_microvolt_per_K": {"900 K": -475}, "undoped_seebeck_coefficient_with_scattering_by_density_of_states_microvolt_per_K": {"900 K": -592}, "undoped_seebeck_coefficient_by_axis_microvolt_per_K": {"best conducting": {"900 K": -833}, "second": {"900 K": -243}, "third": {"900 K": 222}}, "undoped_conductivity_over_relaxation_time_1e18_per_ohm_m_s": {"900 K": 1.3e-05}, "undoped_conductivity_over_relaxation_time_by_axis_1e18_per_ohm_m_s": {"best conducting": {"900 K": 2.1e-05}, "second": {"900 K": 9.2e-06}, "third": {"900 K": 7.6e-06}}, "undoped_carriers_of_each_sign_per_cm3": {"900 K": 460000000000000.0}, "fermi_level_below_the_valence_band_top_eV": {"300 K": [-0.1, -0.04, 0.02, 0.14], "600 K": [-0.28, -0.16, -0.04, 0.12], "900 K": [-0.49, -0.31, -0.13, 0.08]}, "conductivity_mass_in_electron_masses": {"300 K": [1.5, 1.5, 1.7, 2.8], "600 K": [2.3, 2.3, 2.4, 3.4], "900 K": [3.2, 3.2, 3.3, 4.1]}, "seebeck_mass_in_electron_masses": {"300 K": [1.9, 1.9, 2.0, 1.8], "600 K": [2.0, 2.0, 2.0, 1.8], "900 K": [1.9, 1.9, 1.9, 1.8]}, "highest_power_factor_over_relaxation_time_1e10_W_per_m_K2_s": {"300 K": 6.9, "600 K": 11, "900 K": 14}, "doping_at_that_power_factor_per_cm3": {"300 K": 2e+20, "600 K": 3e+20, "900 K": 5e+20}, "seebeck_coefficient_at_that_power_factor_microvolt_per_K": {"300 K": 154, "600 K": 179, "900 K": 186}, "gap_of_these_bands_eV": 2.15}, "ground_state": {"method": "r²SCAN+rVV10", "program": "dft", "energy_above_hull_meV_per_atom": 123, "magnetic_order": "none"}, "notes_on_the_results": {"notes": ["The bands are r²SCAN's, corrected by a fit to HSE06's own levels at 36 k-points. Near the edges the fit misses a point that is left out of it by about 3 meV, on average.", "The bands have a gap of 2.15 eV.", "Within 0.3 eV of their top, the valence bands have maxima at a point near k = (0.53, 0, 0.31) (2 valleys, in one spin–orbit branch), at a point near k = (0.53, 0, 0.31) (2 valleys, in one spin–orbit branch, 0.03 eV lower) and at the zone-boundary point k = (1, 0, −0.5) (one valley, 0.20 eV lower). Here k is in the reciprocal axes of the conventional cell. Valleys with a barrier of under 15 meV between them count as one. Where the coupling parts the spins, a valley that is named for a point may lie beside it. Where two bands cross, the interpolation can make the crossing look like a valley.", "The sums count the calculated bands' states within 1.2 eV of the band edges, with BoltzTraP2's limit on the Fermi function's argument (fd._FD_XMAX) set to 60. For the second set, our script finds the mean squared velocity at each energy in bins of 0.005 meV, on up to eight randomly shifted k-meshes.", "BoltzTraP2 interpolated the bands from 591 k-points that symmetry leaves distinct, and misses further points near the edges by about 1 meV. The crystal's lattice planes lie up to 11.5 Å apart, so each k-point near a band edge was put on a line of 12 across the zone, at right angles to those planes. As a check, the sums were repeated with lines of half as many, and with a Fourier series that is smoother from one line to the next, each time with other random shifts. That changes the given tables of Seebeck coefficients and conductivities by 1% or less, with a coefficient's size taken as at least 86 μV/K and at most 500.", "The undoped values hang on the gap, and the coefficient above all on the assumption that electrons and holes have the same relaxation time. At 900 K they hold only for a perfect crystal, since a real one's defects can outnumber so few carriers. At 300 and 600 K so few carriers cross the gap that they aren't given."]}, "run_times": {"this_property": ["r²SCAN single point, 2 runs (22 atoms): 8 s (24 k-points) and 10 s (81 k-points) on 16 vCPUs.", "r²SCAN single point with band energies (22 atoms, 24 k-points, bands at 65 k-points): 28 s on 16 vCPUs (AMD EPYC).", "r²SCAN single point with band energies, 2 runs (22 atoms, 24 k-points): 15 s (bands at 10 k-points) and 2.0 min (bands at 30 k-points) on 4 vCPUs.", "r²SCAN+SOC single point with band energies, 7 runs (22 atoms, 24 k-points): from 20 s (bands at 7 k-points) to 2.3 min (bands at 67 k-points) on 16 vCPUs (Intel Xeon), summing to 11 min.", "Gaussian-process model of a hybrid's correction to the bands, 3 runs: 2 to 3 s each on 4 vCPUs (Intel Xeon), summing to 8 s.", "HSE06+SOC single point with band energies, 5 runs (22 atoms, 15 k-points, bands at 6 k-points, light settings): 3.9 to 6.5 min each on 32 vCPUs (Intel Xeon), summing to 27 min.", "r²SCAN+SOC single point with band energies, 5 runs (22 atoms, 24 k-points, bands at 75 k-points): 1.8 to 10 min each on 16 vCPUs (Intel Xeon), summing to 23 min.", "BoltzTraP2, band interpolation and Boltzmann transport, 3 runs (22 atoms, 30 bands): from 27 s (591 irreducible k-points) to 40 s (510 irreducible k-points) on 4 vCPUs (Intel Xeon), summing to 97 s.", "BoltzTraP2, band interpolation and search for valleys (22 atoms, 30 bands, 222 irreducible k-points): 2 s on 4 vCPUs (Intel Xeon).", "Together these used 24 vCPU-hours."]}}